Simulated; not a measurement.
{"material": "amorphous Mg₀.₆Si₀.₄O₁.₂N₀.₁₃ on 4H-SiC", "family": "amorphous insulators on GaN and silicon carbide", "design": {"channel": "4H-SiC", "host": "Mg", "guest": "Si", "share": 0.4, "nitrogen": 0.1}, "what": "one cell of amorphous Mg₀.₆Si₀.₄O₁.₂N₀.₁₃", "formula": "Mg33N8O65Si22", "method": "Quenched from the melt with the learned potential PET-MAD, which also gave the vibrations, and relaxed with its cell in r²SCAN (our DFT code). The gap with vibrations is from one snapshot, so its difference from the gap at rest is noisy. A gap is at Γ. It passes over one filled level for every 20 anions, and up to as many empty ones that are spread over fewer than ten atoms. The optical permittivity is from r²SCAN in VASP.", "check_against_measurements": {"summary": "Barriers for holes were compared with 18 photoemission values from three groups, mostly of simple oxides on GaN. A change of insulator within one group's values was 0.63 eV off, against 1.03 eV for predicting no change, but among the metal oxides alone it was hardly better than predicting no change. Barriers for electrons failed the same check (1.6 eV off, no better than no change), and oxynitrides, the interface's own dipole and the other properties are unchecked.", "properties": {"barrier for holes": {"bar": "missed, with an error in a change of 0.63 eV, where 0.5 was allowed and predicting no change gives 1.03", "least_change_taken_as_resolved": "0.65 eV"}}, "failed": {"barrier for electrons": "an error in a change of 1.63 eV, against a bar of 0.50 and 1.60 for predicting no change"}}, "known_limit": "Against 12 measured cases on GaN and SiC, ten of this method's conduction edges were within about 0.8 eV, as often high as low. MgO's was about 3 eV too low, and that of an oxide of Al and Ti 1.5 eV too high. So a change in the barrier for electrons between insulators was no better than predicting none.", "caveats": ["By our own rule, a cell is partly crystallised if its cations' strongest Bragg peak is over half a perfect crystal's. Glassy ones have 0.15 to 0.4 of it, and some lie between.", "The hybrid's gaps of these glasses can miss those of real films by about 2 eV either way. Silica's is 9.9 eV against a measured 8.9 (Afanas'ev and Stesmans, 2000), and MgO's barriers on GaN are 2.3 eV for holes and 0.1 for electrons, against a measured 1.2 and 2.8 (Supardan and colleagues, 2019)."], "quench_ps": 14.1, "partly_crystallised": false, "density_g_cm3": 2.857, "optical_permittivity_zz": 2.704, "gap_ev": {"r2scan": 3.809, "hse06": 4.72, "dielectric_dependent_pbe0": 6.534, "dielectric_dependent_pbe0_with_vibrations": 6.531}, "cations": {"Mg": {"anions_around": 4.667, "median_bond_angstrom": 2.042}, "Si": {"anions_around": 4.0, "median_bond_angstrom": 1.645}}, "largest_force_left_ev_angstrom": 0.027, "structure_from_learned_potential": {"lattice_angstrom": [[11.497, 0.0, 0.0], [0.0, 11.497, 0.0], [0.0, 0.0, 11.497]], "sites_fractional": [["O", 0.8148, 0.5561, 0.8733], ["O", 0.5823, 0.9329, 0.3835], ["O", 0.7005, 0.3204, 0.9416], ["O", 0.755, 0.8204, 0.9822], ["Mg", 0.3671, 0.7414, 0.1311], ["O", 0.9382, 0.4063, 0.7159], ["Si", 0.7154, 0.6081, 0.7903], ["Mg", 0.7032, 0.3496, 0.3641], ["Mg", 0.4201, 0.4897, 0.0787], ["O", 0.7379, 0.7411, 0.7267], ["O", 0.7471, 0.1106, 0.2676], ["O", 0.5317, 0.0153, 0.6686], ["Si", 0.4768, 0.3339, 0.4748], ["Mg", 0.2845, 0.8969, 0.8504], ["O", 0.0904, 0.3069, 0.1895], ["Mg", 0.857, 0.3584, 0.8789], ["O", 0.166, 0.7739, 0.88], ["O", 0.7499, 0.3763, 0.196], ["O", 0.3966, 0.8684, 0.2467], ["Mg", 0.1148, 0.3789, 0.7421], ["O", 0.1701, 0.0358, 0.2524], ["Si", 0.1079, 0.1126, 0.6655], ["O", 0.3592, 0.5651, 0.6454], ["Mg", 0.6463, 0.702, 0.0787], ["O", 0.5279, 0.9459, 0.8885], ["Si", 0.3767, 0.5788, 0.5071], ["Mg", 0.8844, 0.0174, 0.632], ["O", 0.8936, 0.4545, 0.5027], ["Si", 0.3157, 0.1638, 0.5037], ["N", 0.4082, 0.2518, 0.5762], ["O", 0.9271, 0.637, 0.6373], ["Mg", 0.9985, 0.5114, 0.382], ["Mg", 0.2382, 0.4277, 0.2149], ["O", 0.7622, 0.0203, 0.7762], ["O", 0.4957, 0.6375, 0.4621], ["Si", 0.8951, 0.8268, 0.9511], ["O", 0.2166, 0.092, 0.5769], ["Mg", 0.0505, 0.8252, 0.7291], ["Mg", 0.1027, 0.1848, 0.3044], ["O", 0.1746, 0.7632, 0.6339], ["O", 0.2052, 0.7705, 0.1225], ["N", 0.549, 0.3951, 0.7676], ["O", 0.9874, 0.1505, 0.6007], ["Mg", 0.6633, 0.863, 0.8323], ["O", 0.7379, 0.0815, 0.0158], ["Si", 0.0972, 0.3332, 0.0498], ["Si", 0.4376, 0.2532, 0.0979], ["O", 0.072, 0.9954, 0.7385], ["O", 0.8603, 0.8749, 0.2655], ["Si", 0.4782, 0.0461, 0.7992], ["O", 0.3623, 0.1464, 0.0428], ["Si", 0.1288, 0.8164, 0.014], ["O", 0.3449, 0.5916, 0.2135], ["Mg", 0.9099, 0.718, 0.1989], ["O", 0.3401, 0.8654, 0.505], ["Mg", 0.7667, 0.9744, 0.1563], ["Mg", 0.0527, 0.0887, 0.8942], ["Si", 0.2487, 0.4816, 0.9112], ["O", 0.7583, 0.7346, 0.5009], ["O", 0.5516, 0.2662, 0.3762], ["O", 0.1533, 0.4523, 0.3636], ["N", 0.3717, 0.4401, 0.4434], ["N", 0.5486, 0.1655, 0.848], ["O", 0.2778, 0.3674, 0.8254], ["Mg", 0.5565, 0.0531, 0.0204], ["Mg", 0.2146, 0.0772, 0.0973], ["O", 0.6715, 0.5211, 0.3381], ["O", 0.392, 0.7684, 0.8029], ["Mg", 0.2852, 0.9499, 0.3472], ["Si", 0.8186, 0.072, 0.8992], ["O", 0.0208, 0.6438, 0.2935], ["N", 0.9897, 0.7754, 0.0494], ["O", 0.7901, 0.0299, 0.4849], ["Si", 0.6467, 0.3944, 0.6638], ["Si", 0.8342, 0.1198, 0.3811], ["O", 0.8981, 0.1818, 0.8721], ["Mg", 0.4745, 0.9569, 0.5203], ["Mg", 0.2576, 0.6623, 0.754], ["Mg", 0.9862, 0.596, 0.9065], ["N", 0.2084, 0.4324, 0.0411], ["O", 0.5926, 0.6448, 0.8503], ["O", 0.5898, 0.7446, 0.2432], ["O", 0.1767, 0.3951, 0.5884], ["Si", 0.5363, 0.8722, 0.2605], ["O", 0.9165, 0.9718, 0.9382], ["O", 0.1349, 0.2042, 0.7679], ["Mg", 0.2769, 0.2037, 0.881], ["Mg", 0.0299, 0.9354, 0.3089], ["O", 0.7322, 0.28, 0.6567], ["Mg", 0.6513, 0.137, 0.6984], ["Si", 0.7043, 0.5095, 0.1971], ["O", 0.8232, 0.2514, 0.4265], ["O", 0.9884, 0.3918, 0.979], ["O", 0.2653, 0.6546, 0.4521], ["Si", 0.2291, 0.3873, 0.4614], ["O", 0.5783, 0.5343, 0.1347], ["N", 0.3652, 0.5688, 0.9201], ["O", 0.3867, 0.0749, 0.4192], ["O", 0.2294, 0.2471, 0.4166], ["O", 0.1628, 0.9571, 0.9889], ["O", 0.3374, 0.0515, 0.8085], ["O", 0.3828, 0.3408, 0.1887], ["O", 0.9168, 0.8577, 0.6148], ["O", 0.1402, 0.5391, 0.8298], ["Mg", 0.6562, 0.5936, 0.4928], ["Mg", 0.7531, 0.8771, 0.4045], ["Mg", 0.8911, 0.2864, 0.5764], ["O", 0.1505, 0.8364, 0.3957], ["Mg", 0.7171, 0.2444, 0.097], ["O", 0.557, 0.1889, 0.1398], ["O", 0.4894, 0.741, 0.0163], ["O", 0.7848, 0.6135, 0.1488], ["O", 0.1341, 0.2, 0.9979], ["N", 0.7285, 0.5228, 0.6622], ["O", 0.9336, 0.7618, 0.8338], ["O", 0.4766, 0.3403, 0.9888], ["Mg", 0.3829, 0.398, 0.6967], ["Mg", 0.5711, 0.1132, 0.2994], ["O", 0.9672, 0.0911, 0.3471], ["Si", 0.4548, 0.6794, 0.8928], ["Mg", 0.1848, 0.6776, 0.2801], ["Si", 0.2275, 0.7848, 0.5061], ["Mg", 0.5037, 0.5975, 0.2917], ["Si", 0.8359, 0.7465, 0.6177], ["Si", 0.8783, 0.5049, 0.6328], ["Si", 0.5712, 0.3071, 0.8824], ["O", 0.5872, 0.4118, 0.5328], ["O", 0.5919, 0.96, 0.1638]]}, "structure_after_r2scan": {"lattice_angstrom": [[11.409, 0.293, 0.253], [0.293, 11.599, 0.117], [0.253, 0.117, 11.311]], "sites_fractional": [["O", 0.7962, 0.5355, 0.8709], ["O", 0.5801, 0.9095, 0.3957], ["O", 0.6972, 0.3038, 0.9356], ["O", 0.7485, 0.822, 0.9841], ["Mg", 0.3614, 0.7534, 0.1332], ["O", 0.9424, 0.3997, 0.7088], ["Si", 0.7073, 0.5977, 0.7822], ["Mg", 0.7105, 0.3522, 0.3584], ["Mg", 0.4399, 0.5021, 0.0674], ["O", 0.7421, 0.733, 0.7346], ["O", 0.7462, 0.1141, 0.2627], ["O", 0.5295, 0.006, 0.6726], ["Si", 0.4885, 0.3363, 0.4693], ["Mg", 0.2594, 0.9068, 0.8272], ["O", 0.0428, 0.3276, 0.2102], ["Mg", 0.851, 0.3484, 0.8716], ["O", 0.1555, 0.7868, 0.8956], ["O", 0.7616, 0.3728, 0.1846], ["O", 0.3984, 0.8701, 0.2512], ["Mg", 0.1171, 0.3785, 0.7463], ["O", 0.1757, 0.0449, 0.2615], ["Si", 0.1214, 0.1076, 0.6716], ["O", 0.3593, 0.5667, 0.6494], ["Mg", 0.6475, 0.701, 0.0681], ["O", 0.5324, 0.9452, 0.899], ["Si", 0.381, 0.5812, 0.5092], ["Mg", 0.8791, 0.0179, 0.626], ["O", 0.9107, 0.4449, 0.4887], ["Si", 0.3313, 0.1687, 0.4997], ["N", 0.4253, 0.2479, 0.5714], ["O", 0.9332, 0.6279, 0.6326], ["Mg", 0.0, 0.4713, 0.3286], ["Mg", 0.253, 0.4585, 0.2111], ["O", 0.7539, 0.0324, 0.7649], ["O", 0.5006, 0.6376, 0.46], ["Si", 0.8915, 0.8229, 0.9584], ["O", 0.2342, 0.0984, 0.5784], ["Mg", 0.0414, 0.8263, 0.7549], ["Mg", 0.0942, 0.1894, 0.3104], ["O", 0.1634, 0.7611, 0.644], ["O", 0.1952, 0.7897, 0.1386], ["N", 0.5496, 0.3903, 0.7583], ["O", 0.9982, 0.1363, 0.6046], ["Mg", 0.6708, 0.8702, 0.8278], ["O", 0.7463, 0.0704, 0.0127], ["Si", 0.0764, 0.3429, 0.0658], ["Si", 0.436, 0.2627, 0.0971], ["O", 0.1098, 0.9867, 0.7461], ["O", 0.8562, 0.8738, 0.2823], ["Si", 0.477, 0.0423, 0.8074], ["O", 0.3552, 0.1637, 0.0496], ["Si", 0.1189, 0.8377, 0.0283], ["O", 0.3509, 0.5999, 0.2092], ["Mg", 0.9045, 0.7202, 0.2077], ["O", 0.3246, 0.8712, 0.512], ["Mg", 0.7729, 0.9678, 0.1609], ["Mg", 0.0568, 0.0964, 0.9051], ["Si", 0.239, 0.482, 0.9194], ["O", 0.7655, 0.7368, 0.5065], ["O", 0.5612, 0.271, 0.363], ["O", 0.1651, 0.4586, 0.3626], ["N", 0.3815, 0.4452, 0.4445], ["N", 0.5387, 0.1643, 0.8456], ["O", 0.2758, 0.367, 0.8344], ["Mg", 0.5657, 0.0532, 0.0232], ["Mg", 0.2174, 0.0823, 0.1028], ["O", 0.6868, 0.5245, 0.3285], ["O", 0.3791, 0.7734, 0.7993], ["Mg", 0.2852, 0.955, 0.3557], ["Si", 0.8197, 0.067, 0.8852], ["O", 0.0209, 0.6263, 0.2786], ["N", 0.9756, 0.8255, 0.0749], ["O", 0.7805, 0.0362, 0.4871], ["Si", 0.6542, 0.3926, 0.6545], ["Si", 0.8302, 0.1196, 0.3765], ["O", 0.902, 0.1738, 0.87], ["Mg", 0.4676, 0.945, 0.5296], ["Mg", 0.2483, 0.661, 0.7637], ["Mg", 0.9653, 0.5632, 0.911], ["N", 0.1862, 0.4372, 0.0521], ["O", 0.5761, 0.6326, 0.8311], ["O", 0.5931, 0.7423, 0.2332], ["O", 0.1948, 0.3939, 0.5946], ["Si", 0.5387, 0.8681, 0.266], ["O", 0.9139, 0.9526, 0.891], ["O", 0.1361, 0.202, 0.7736], ["Mg", 0.2785, 0.2063, 0.8885], ["Mg", 0.0308, 0.932, 0.2968], ["O", 0.7405, 0.2754, 0.6543], ["Mg", 0.6346, 0.1426, 0.6793], ["Si", 0.72, 0.5083, 0.1844], ["O", 0.8291, 0.2497, 0.4224], ["O", 0.9729, 0.394, 0.9786], ["O", 0.268, 0.6597, 0.4559], ["Si", 0.2401, 0.392, 0.4603], ["O", 0.5925, 0.536, 0.1262], ["N", 0.3508, 0.572, 0.9196], ["O", 0.4022, 0.0745, 0.4134], ["O", 0.2425, 0.2535, 0.4146], ["O", 0.1539, 0.9744, 0.9977], ["O", 0.3357, 0.0522, 0.8215], ["O", 0.3887, 0.3567, 0.1889], ["O", 0.9131, 0.8551, 0.6351], ["O", 0.1319, 0.5376, 0.8336], ["Mg", 0.6665, 0.6008, 0.4833], ["Mg", 0.75, 0.8817, 0.4186], ["Mg", 0.9009, 0.279, 0.5723], ["O", 0.1405, 0.8345, 0.401], ["Mg", 0.7199, 0.2368, 0.0989], ["O", 0.5549, 0.1895, 0.1341], ["O", 0.4834, 0.7295, 0.0105], ["O", 0.8, 0.6105, 0.1323], ["O", 0.1202, 0.2094, 0.0201], ["N", 0.7334, 0.5193, 0.6494], ["O", 0.9372, 0.7288, 0.8627], ["O", 0.4753, 0.347, 0.9839], ["Mg", 0.3797, 0.3976, 0.6949], ["Mg", 0.5633, 0.1144, 0.2974], ["O", 0.9648, 0.0841, 0.3414], ["Si", 0.4427, 0.6789, 0.8856], ["Mg", 0.1739, 0.6832, 0.2932], ["Si", 0.2183, 0.7858, 0.5134], ["Mg", 0.5097, 0.599, 0.286], ["Si", 0.8427, 0.7413, 0.6223], ["Si", 0.8879, 0.499, 0.6179], ["Si", 0.5697, 0.3011, 0.8756], ["O", 0.6007, 0.407, 0.5205], ["O", 0.5941, 0.966, 0.1769]]}, "run_times": ["r²SCAN and HSE06 on the channel's crystal in our DFT code (8 atoms): 8 s on 16 vCPUs (Intel Xeon).", "melt, quench and vibrations of the glass with PET-MAD, 6 runs (128 atoms): 2,172 to 3,231 s each on 4 vCPUs (AMD EPYC).", "r²SCAN relaxation of the glass in our DFT code, 6 runs (128 atoms): 153 to 487 s each on 16 vCPUs (AMD EPYC, Intel Xeon).", "levels of the glass in our DFT code, once with HSE06 and twice with dielectric-dependent PBE0, 6 runs (128 atoms): 272 to 556 s each on 16 vCPUs (AMD EPYC).", "melt and quench of the insulator on the channel with PET-MAD, 10 runs (296 atoms): 1,374 to 2,069 s each on 16 vCPUs (AMD EPYC).", "r²SCAN relaxation of the stack in our DFT code, 10 runs (392 atoms): 215 to 770 s each on 16 vCPUs (AMD EPYC, Intel Xeon)."]}